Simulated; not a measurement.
{"formula": "Mn5PdS8", "space_group": "F-43m", "property": "optical response and colour of a metal", "method": {"name": "r²SCAN", "program": "dft", "known_error": "In our tests on 21 metals, its reflectance near 633 nm missed the measured one by 4 percentage points in the median, but by 19 to 28 in copper, TiN and AuAl₂, and in an earlier test by 38 in VN."}, "notes": ["The spectrum is that of independent particles, without local fields or spin–orbit coupling. The free electrons' damping isn't calculated, but taken as 0.1 eV. The transitions between bands are smeared by 0.1 eV, and their lifetimes, which would smooth peaks and dips, are left out.", "A reflectance is a flat surface's at normal incidence, and the colour is that of its mirror reflection in daylight. They and ε are means over polarisations. The film is free-standing and has that mean ε, and the sunlight is AM1.5G. The sphere is far smaller than the wavelength, and a value for a range is a mean over photon energy. The dip is the lowest clear local minimum from 390 to 750 nm, and its place is only rough.", "These are the figures of the magnetic order that is given, and can change much with that order. The plasma energy and colour can be far off if the moments are false.", "The lowest plasmon is taken as the first energy at which ε₁ rises through zero with an ε₂ under 2, or under 5 if that zero is sharp. The strongest peak of energy loss can lie far higher. Over 8 eV ε₁ often grazes zero, so the plasmon can be many eV wide, and another zero could have counted. Its energy hasn't been tested against measurement.", "The remaining notes are on the crystal's structure and ground state.", "Without a U, r²SCAN can turn an insulating sulfide or selenide with moments into a metal, as r²SCAN did GaV₄S₈ in our tests, though most such metals had no gap in HSE06 either.", "r²SCAN can give a metal moments that are too large, or that the real one lacks, and can choose the wrong order.", "r²SCAN's large moments on Mn made several metals' volumes over 5% too large in our tests."], "caution": "The crystal's structure or ground state is in some doubt; see the notes after the results.", "structure": {"cell": {"a": 10.07}, "sites": [["Mn", "4a", 0, 0, 0], ["Mn", "16e", 0.6245, 0.6245, 0.6245], ["Pd", "4c", 0.25, 0.25, 0.25], ["S", "16e", 0.3852, 0.3852, 0.3852], ["S", "16e", 0.8655, 0.8655, 0.8655]], "relaxed_in": "r²SCAN", "starting_structure": "a calculated one from the Alexandria database"}, "values": {"unscreened_plasma_energy_of_free_electrons_eV": 2.08, "lowest_plasmon_eV": 20.28, "interband_onset_eV": null, "reflectance_percent": {"450 nm": 40, "550 nm": 31, "633 nm": 33, "650 nm": 31}, "permittivity_at_633_nm": {"ε1": 5.1, "ε2": 8.2}, "dip_in_reflectance": {"wavelength_nm": 550, "reflectance_percent": 31}, "interband_ε2": {"0.5 eV": 30, "0.75 eV": 9.4, "1 eV": 14, "1.25 eV": 16, "1.5 eV": 13, "2 eV": 8.8, "3 eV": 9.1, "5 eV": 5.2}, "colour_CIELAB": {"L*": 64, "a*": 4, "b*": -7, "C*": 8}, "sunlight_absorbed_by_an_opaque_piece_percent": 59, "daylight_through_a_10_nm_film_percent": 45, "absorption_of_a_small_sphere_in_water_um2_per_um3": {"400 to 700 nm": 16, "700 to 1350 nm": 8.6}, "mean_interband_ε2_from_800_to_2500_nm": 15}, "ground_state": {"method": "r²SCAN", "program": "dft", "energy_above_hull_meV_per_atom": 36, "magnetic_order": "ferrimagnetic"}, "notes_on_the_results": {"notes": ["The mean ε₁ first rises through zero at 0.75 eV, but with an ε₂ of 10 that is too damped to count as a plasmon. The lowest zero that is sharp, or has little loss, is the plasmon at 20.28 eV.", "Up to 8 eV, the mean ε₂ of the transitions between bands has local peaks of 16 at 1.2 eV and 11 at 2.7 eV. It is already over 1 at 0.3 eV, the lowest energy that is looked at, so no onset is given. A clear window, in which it stays under 1 just above the plasmon, is looked for only where the plasmon lies under 5 eV.", "Between 0.5 and 5 eV, a small sphere of it in water absorbs with its most prominent peak at 4.12 eV, where its cross-section for each volume is 51 μm² per μm³ and ε is 0.76 + 5.2i. The sphere's plasmon needs ε₁ near −3.5 and a small ε₂.", "The remaining notes are on the crystal's structure and ground state.", "The Mn ions lie on a symmetry axis and, by a rough count from the net moment, may have their d level partly filled, and no run started from a Jahn–Teller distortion that alternates from ion to ion. So r²SCAN could have missed a gap that needs such a distortion, or an order of the orbitals or charges."]}, "run_times": {"this_property": ["r²SCAN single point with independent-particle optics (14 atoms, 7×7×7 k-mesh, 182 bands, k·p interpolation between the k-points, spin-polarised): 2.6 min on 4 vCPUs (AMD EPYC)."]}}